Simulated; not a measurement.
{"formula": "RbLiBrCl", "space_group": "Cmcm", "property": "refractive index and optical absorption", "method": {"name": "r²SCAN+rVV10 by independent particles, moved to HSE06's gap, without excitons, local fields, phonons or spin–orbit coupling", "program": "dft", "known_error": "In our tests on 54 crystals with direct gaps over 1.2 eV, it missed the refractive index measured below the gap by 3% on average, while Abbe numbers were about a quarter too high, and absorption near the edge was often only half the measured."}, "notes": ["The onsets rest on HSE06's gap, which is too narrow in such halides, and leave out excitons, which lower a real edge and so take back part of that error. In our tests on five, that gap lay from 1.5 eV under the measured edge of absorption to 0.3 above it.", "The remaining notes are on the crystal's structure and ground state.", "The gap of a halide in r²SCAN+rVV10 is typically 25 to 35% too narrow, by our tests."], "caution": "Some of these results are doubtful; see the notes after them.", "structure": {"cell": {"a": 4.321, "b": 14.536, "c": 7.139}, "sites": [["Rb", "4c", 0, 0.3779, 0.25], ["Li", "4c", 0, 0.1022, 0.25], ["Br", "4c", 0, 0.6936, 0.25], ["Cl", "4a", 0, 0, 0]], "relaxed_in": "r²SCAN+rVV10", "starting_structure": "a calculated one, made by putting other elements into a structure from the Materials Project or the Crystallography Open Database and relaxing it with the learned potential PET-OMat"}, "values": {"refractive_index_at_long_wavelengths": 1.63, "electronic_permittivity": 2.67, "refractive_index_at_589_nm": 1.65, "refractive_index_at_589_nm_by_polarisation": {"along a": 1.66, "along b": 1.66, "along c": 1.65}, "birefringence_at_long_wavelengths": 0.013, "birefringence_at_589_nm": 0.013, "abbe_number": 44, "onset_of_direct_absorption_at_1_per_μm_eV": 6.08, "onset_above_band_gap_eV": 0.1, "onset_of_direct_absorption_at_10_per_μm_eV": 6.94, "direct_absorption_at_589_nm_per_μm": 0, "efficiency_of_an_ideal_solar_cell_0.5_μm_thick_by_direct_absorption_percent": 0.0}, "ground_state": {"method": "r²SCAN+rVV10", "program": "dft", "energy_above_hull_meV_per_atom": 3, "magnetic_order": "none"}, "notes_on_the_results": {"notes": ["Every transition is moved up by 0.61 eV, which makes the least direct gap 5.98 eV, as in HSE06. That is also its band gap.", "The transition across r²SCAN+rVV10's least direct gap, at Γ, is allowed: its Kane energy 2|p|²/m is 2.20 eV, as a mean over polarisations (0.00 along a, 0.00 along b and 6.6 along c).", "Some polarisation reaches 1 per μm at 5.99 eV, and at 6.32 eV all of them do, a spread of 0.33 eV. By axis, it is first reached at 6.32 eV along a, 6.28 eV along b and 5.99 eV along c.", "Up to 13 eV, the mean ε₂, smoothed by 0.1 eV, has peaks of 4.2 at 9.0 eV and 3.8 at 10.1 eV.", "Spin–orbit coupling, which is left out, narrows the band gap by 0.07 eV, and may move the onsets by as much."]}, "run_times": {"this_property": ["HSE06 single point with band energies (8 atoms, 36 k-points, bands at 3 k-points): 10 s on 16 vCPUs (Intel Xeon).", "r²SCAN+rVV10 single point with independent-particle optics (8 atoms, 80 k-points, 67 bands, k·p interpolation between the k-points): 58 s on 4 vCPUs (Intel Xeon).", "r²SCAN+rVV10 single point with independent-particle optics (8 atoms, 80 k-points, 1 k-point for the optics, 23 empty bands): 19 s on 4 vCPUs (Intel Xeon).", "Together these used 7.8 vCPU-minutes."]}}